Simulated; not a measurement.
{"material": "amorphous Si₇₈B₂₂ oxide", "nominal_atomic_percent": {"B": 7.61, "O": 65.4, "Si": 26.99}, "how_its_cells_were_made": "The learned potential PET-MAD-S 1.6 cooled 6 melts of about 103 atoms (starting temperature 4300 to 4500 K) at 120 K/ps, with its pressure corrected to DFT's, to 45% of their starting temperature, and then to 300 K in a few ps. VASP, in r²SCAN+rVV10 without spin, then relaxed each glass's atoms and volume at 0 K. Springs kept the hot anions from pairing. So fast a quench leaves more disorder than a real glass has, and the composition may really crystallise or unmix.", "cell": "Number 3 of 6. One cell's values scatter about the glass's.", "atoms_in_the_cell": {"B": 8, "O": 68, "Si": 28}, "structure": {"method": "A learned potential's quench, last relaxed in r²SCAN+rVV10 by our DFT code.", "cubic_cell_side_angstrom": 11.578, "positions_angstrom": {"B": [[1.36, 9.84, 1.13], [2.33, 5.82, 2.86], [11.29, 6.2, 4.43], [9.56, 7.73, 0.67], [3.3, 3.77, 0.92], [2.35, 4.23, 4.85], [9.65, 6.41, 10.27], [1.96, 2.88, 10.55]], "O": [[3.82, 5.0, 0.59], [4.88, 4.77, 8.92], [8.59, 3.1, 6.76], [11.54, 6.05, 5.74], [4.18, 1.07, 3.65], [6.11, 4.47, 6.48], [8.13, 4.28, 3.17], [7.71, 11.09, 1.51], [2.04, 4.46, 6.15], [4.94, 2.25, 8.3], [1.67, 1.69, 2.88], [11.47, 0.99, 1.01], [0.24, 7.26, 3.78], [1.02, 5.83, 8.06], [0.01, 11.27, 3.33], [8.59, 8.33, 1.4], [7.41, 9.43, 3.48], [5.89, 5.16, 2.31], [0.95, 9.75, 11.4], [1.48, 6.22, 1.85], [3.78, 0.04, 7.48], [10.09, 2.87, 11.52], [10.38, 0.59, 10.16], [2.81, 3.17, 9.52], [1.91, 11.01, 1.58], [6.34, 0.1, 8.28], [6.04, 2.93, 3.93], [6.91, 9.16, 8.16], [5.16, 7.27, 0.9], [1.14, 8.84, 2.02], [9.1, 11.39, 3.92], [9.79, 3.45, 9.04], [10.72, 7.25, 1.24], [3.75, 3.14, 2.05], [1.88, 9.9, 6.75], [11.46, 10.69, 8.22], [5.36, 8.12, 9.96], [6.2, 0.82, 11.46], [4.27, 9.07, 7.68], [6.61, 0.36, 3.76], [1.83, 5.01, 3.84], [5.61, 6.91, 7.62], [10.4, 5.36, 3.78], [5.07, 3.0, 10.86], [3.08, 3.13, 4.58], [3.62, 6.23, 2.88], [11.0, 10.19, 5.64], [8.46, 5.39, 5.59], [5.54, 9.84, 0.43], [8.88, 10.94, 8.3], [11.5, 8.23, 7.44], [5.57, 1.26, 5.97], [7.66, 2.98, 10.54], [3.23, 8.62, 11.33], [10.0, 9.05, 3.49], [6.75, 2.87, 1.4], [1.24, 7.81, 9.69], [7.57, 5.19, 8.18], [0.8, 2.2, 10.31], [2.25, 3.2, 0.26], [7.5, 10.46, 10.42], [9.35, 7.57, 10.92], [8.3, 6.94, 3.59], [10.38, 1.35, 7.57], [11.23, 3.74, 6.91], [2.53, 10.13, 9.29], [9.13, 5.25, 10.79], [10.46, 6.48, 9.18]], "Si": [[7.4, 10.57, 8.8], [4.65, 5.94, 1.65], [0.85, 0.49, 2.21], [10.45, 10.48, 4.13], [6.65, 3.8, 2.71], [5.94, 5.36, 7.87], [6.45, 2.41, 11.46], [0.24, 7.15, 8.6], [11.1, 1.65, 11.16], [7.75, 4.47, 6.69], [0.43, 7.41, 2.18], [0.64, 5.0, 6.74], [10.27, 0.11, 8.61], [6.75, 10.91, 0.2], [8.81, 5.47, 4.02], [1.99, 9.07, 10.37], [3.11, 10.19, 7.77], [5.6, 1.43, 4.37], [9.13, 3.66, 10.48], [7.71, 11.0, 3.15], [5.16, 0.89, 7.49], [4.42, 3.29, 9.4], [4.84, 8.48, 11.45], [10.01, 2.91, 7.55], [0.27, 9.74, 6.96], [5.53, 8.33, 8.37], [8.57, 8.4, 3.02], [3.14, 2.23, 3.24]]}}, "density": {"method": "The volume that VASP's r²SCAN+rVV10 gave after the learned potential's quench.", "known_error": "It was 4% from the measured density (root mean square) in 45 oxide glasses and dense films.", "g_per_cm3": 2.1}, "thermal_conductivity": {"method": "Calculated by the harmonic theory of Allen and Feldman, in r²SCAN+rVV10 without spin, by our plane-wave PAW DFT code. That relaxed the cell's atoms again at its volume, to 0.003 eV/Å, and found its force constants by perturbation theory, at 500 eV and Γ. They were interpolated to 4×4×4 wavevectors, with the long-ranged forces of the Born charges. A mode's diffusivity sums its couplings to the others by the heat flux, and we gave that sum's delta function a Gaussian's standard deviation of 1.5 meV, which is four spacings of the lower half of the modes. The modes have Bose–Einstein statistics, and the structure is frozen at every temperature. Anharmonicity, the long free paths of sound waves, any electrons' heat and a film's interfaces are left out.", "known_error": "It usually reads low, and it failed its check on films. For about 55 bulk oxide glasses at room temperature, it gave a median 0.8 of the measured value, and 0.65 to 1.1 for eight in ten. About a quarter of those were measured as diffusivities, which we multiplied by our own heat capacities. For 19 oxide and nitride films the median was 0.8 too, but that range was 0.5 to 1.6, and it predicted the changes between one laboratory's films no better than assuming none. In–Zn and In–Ga–Zn oxides read 0.45 to 0.75, and no oxide of Hf or Zr could be checked. Other temperatures are nearly unchecked, and the cold values can be much lower still, as Si₃N₄'s was at 100 K.", "at_300_k_w_per_m_k": 0.903, "along_x_y_and_z_at_300_k_w_per_m_k": [0.845, 0.987, 0.876], "by_temperature_w_per_m_k": {"100 K": 0.459, "150 K": 0.63, "200 K": 0.75, "250 K": 0.837, "300 K": 0.903, "400 K": 0.993, "500 K": 1.05, "600 K": 1.09}}, "dielectric_response": {"method": "Perturbation theory in r²SCAN+rVV10 by our DFT code, on a shifted 2×2×2 mesh, with the ions' part from the harmonic modes at Γ. One soft mode can dominate that part in a cell.", "known_error": "These weren't themselves checked against measurements. In 356 oxide cells both constants were a median 2% above those of a method in VASP, whose static constant erred by about 25% against measured oxides. That one was 1.6 to 1.8 times too high for five of nine films with much La or Zr, and only 0.4 to 0.6 of the four highest measured constants, those of Nb₂O₅, SrTa₂O₆, LaLuO₃ and a bismuth borate.", "electronic_dielectric_constant": 2.11, "static_dielectric_constant": 3.63, "mean_born_charges_e": {"B": 2.2, "O": -1.6, "Si": 3.25}}, "run_times": ["r²SCAN+rVV10 relaxation, perturbation theory with a field and Allen–Feldman sums in our DFT code (104 atoms): 486 s on 16 vCPUs (AMD EPYC)."]}